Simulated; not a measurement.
{"property": "capture of carriers at a defect's level", "host": "α-quartz SiO₂", "formula": "SiO2", "space_group": "P3_221", "defect": "S on a site of O next to an interstitial H", "symbol": "S_O–H_i", "level": "(+1/0)", "series": ["Capture at the levels of S_O–H_i in α-quartz SiO₂", "Capture at the (+1/0) level of S_O in α-quartz SiO₂, alone and with a neighbouring defect", "Capture at the (+1/0) level of H_i in α-quartz SiO₂, alone and with a neighbouring defect"], "method": "Every value is calculated by DFT, and not measured, in our plane-wave PAW DFT code. Each is under its method's name: the screened hybrid HSE06; DD-r²SCAN, which is r²SCAN with a share of 1/ε∞ = 0.417 of unscreened exact exchange; the middle-range hybrid HISS; or plain r²SCAN, whose gap is too narrow. The cell has 144 sites, on r²SCAN's lattice, with one mean-value k-point and smooth cutoffs centred on 510 eV (HSE06 and HISS) and 540 eV (DD-r²SCAN and r²SCAN). Each charge's start came from a search of many sites, shapes and spins in r²SCAN and HSE06, on an earlier build. HSE06 relaxed those starts. To find two states that a downhill path joins, one charge's structure is then given the other charge and relaxed. Each method relaxed both states at those spins, and followed each along the line through the minima, with closed shells kept unpolarised. Lower electronic states were searched for at both minima's structures, and not at the other points. The points take a looser SCF tolerance than the default, which moved a test's energy by under 0.2 meV. Where the carrier leaves its orbital on the defect, the difference of the two curves is extended as a straight line. Levels have Kumagai and Oba's correction (Phys. Rev. B 89, 195205), and count from that method's own band edges. The ions beyond the cell are added, as a second vibration that a point charge displaces, to the relaxation energies, Huang–Rhys factors, light, barriers and cross-sections. Cross-sections follow Alkauskas, Yan and Van de Walle (Phys. Rev. B 90, 075202), on each method's anharmonic curves. All take HSE06's electron–phonon coupling with the bands within 26 meV of the edge, uncorrected for the cell's charge, and a point charge's Sommerfeld factor at HSE06's harmonic mean mass. That analysis is by our own code. There is no spin–orbit coupling, dispersion term, vibrational entropy or narrowing of the gap by vibrations.", "lab_check": {"result": "This kind missed most of the marks that were set before it was compared with measurements. Only its levels passed. The figures are HSE06's, mostly for Si, Ge and GaN, and no gate oxide or silicon nitride was checked.", "levels": "Passed in HSE06 and DD-r²SCAN, and missed in the other two. 55 of 57 were found, and missed by 0.13 eV on average (10% of the gap), and by up to 0.67. DD-r²SCAN's missed by 0.13, HISS's by 0.18 and r²SCAN's by 0.28. Differences within a host missed by 0.14 eV, which is 90% of their mean size, though those over 0.2 eV had the right sign in 93% of pairs. The only three in oxides (Ga₂O₃ and ZnO) were all about 0.4 eV too shallow (34 to 71% of their depth). HSE06's gaps of GaN and AlN are 8% too narrow, and the other hybrids' 5 to 16% too wide. Oxides' gaps may be further off.", "relaxation_energies": "Missed. 20 were too large by 0.17 eV on average (53% of the measured mean), as an offset and not a factor, and the other hybrids' were larger still. In GaN about 0.07 eV of that comes from how the measured ones are defined. Changes within a host were good to 28%, and those over 0.1 eV had the right sign in 96% of pairs. Ten phonon energies were 37% too low, largely as they leave out the ions beyond the cell.", "light": "Missed. All 16 energies were too low, by 0.45 eV on average (17%; DD-r²SCAN's missed by 12% and HISS's by 11%) and by up to 1.3 in ZnO, though changes over 0.2 eV within a host all had the right sign. Ten widths in GaN were within 11% on average, but their order was unreliable.", "cross_sections": "Missed badly. 30 of 44 got a value. The 16 that release under three times their relaxation energy were off by a median factor of 10, and by up to 10⁵. The other 14 were off by a median factor of about 6,000, and by up to 10¹⁰ or more, nearly all too low, as were all 7 at attractive centres.", "barriers": "Missed. The cross-sections' own had a value for only 11, which missed by 0.02 eV on average, or as much as their size. Of the 16 classical barriers on the curves, 8 were under 0.1 eV, and the rest were 0.12 to 2.3 eV. So a high barrier or a small cross-section here doesn't show that the real capture is slow."}, "known_error": "A random sample, of 69 levels of 25 defects, was repeated in HSE06 in a cell about twice as large, at one k-point. In gaps over 2 eV the levels moved by 0.3% of the gap on average, the relaxation energies by 1.5% of their mean and the barriers by 5% of theirs. In narrower gaps those were 1.3%, 7% and 27%, the last mostly in a few cases. Cross-sections typically moved under twofold, but at worst by over 10⁵ (in Ge). By the later, fuller set of those repeats, about one in nine distances between the minima, and one in seven Huang–Rhys factors, moved by 10% or more. Searching 26 crossings in all coordinates changed their barriers by about 20% of their mean, and lowered 5 by over 0.1 eV. In a small cell, VASP's HSE06 repeated 172 sums of the two relaxation energies to 0.3% of their mean in the wider gaps, and to 0.5% in the narrower. In one more it ended in another electronic state, and was 55% higher. A barrier that rests on an extended curve is rough. Searching 61 defects again, with three times the random moves, found a lower state at 7 of their 183 stable charges (4%).", "definitions": "Q is the mass-weighted distance along the straight line from the higher charge's minimum (x = 0) to the lower's (x = 1). A charge's relaxation energy is its energy at the other's structure above its own minimum. Its phonon energy is from the cell's curvature along Q about that minimum, and its Huang–Rhys factor counts the phonons in its relaxation. A barrier on the curves is the least classical energy at which the two states meet, with the carrier at its band's edge. Tunnelling or a crossing off the line can make a real activation energy far lower, and a repulsive centre's field adds to it. Marcus's is (released − λ)²/4λ, for the mean relaxation energy λ, where the two are within twofold. A capture is inverted if it releases more than the final charge's relaxation energy. Light's energies are vertical ones, between the level and that band's edge. They're given where they lie in the gap and both charges keep the carrier on the defect, and don't show that it glows. A width is at half height, for a Gaussian. It takes one vibration along the line for all those in the cell, and so is narrower than they would give wherever soft and stiff ones both take part. A cross-section is for direct capture by many phonons alone, into one final structure, and is the coefficient over √(3kT/m), with the density-of-states mass. It leaves out capture through excited or hydrogen-like states, other vibrations, Auger capture and light, so a real one can be far larger. The carrier is taken to be in its band, though many oxides trap holes by themselves. A host's atom between the sites, with an empty site beside it, has sometimes just swung aside by about 1 Å, with its bonds whole. A small v is a vacancy.", "notes_with_values_in_HSE06_unless_they_name_another_method": ["Some of these results are doubtful; see the notes after them."], "band_gap_eV": {"HSE06": 7.82, "DD-r²SCAN": 10.58, "HISS": 8.97, "r²SCAN": 6.61}, "level_above_valence_band_eV": {"HSE06": 5.89, "DD-r²SCAN": 7.44, "HISS": 6.59, "r²SCAN": 4.88}, "distance_between_the_minima_u½Å": {"HSE06": 2.46, "DD-r²SCAN": 2.47, "HISS": 2.56, "r²SCAN": 2.42}, "longest_move_of_an_atom_Å": {"HSE06": 1.41, "DD-r²SCAN": 1.42, "HISS": 1.47, "r²SCAN": 1.39}, "part_of_each_relaxation_energy_from_ions_beyond_the_cell_eV": 0.33, "states": [{"charge": 1, "net_spin_μB": 0, "structure_in_HSE06": "One H lies between the sites, with 1 S at 1.36 Å and 1 O at 1.90 Å. One S lies 0.58 Å from a 2-fold site of O, with 1 H at 1.36 Å, 2 Si at 2.17 to 2.19 Å and 1 O at 2.79 Å. Those two atoms are 1.36 Å apart.", "relaxation_energy_eV": {"HSE06": 4.39, "DD-r²SCAN": 4.72, "HISS": 4.89, "r²SCAN": 4.07}, "phonon_energy_meV": {"HSE06": 84, "DD-r²SCAN": 85, "HISS": 87, "r²SCAN": 83}, "Huang_Rhys_factor": {"HSE06": 51.0, "DD-r²SCAN": 55.0, "HISS": 55.0, "r²SCAN": 48.0}}, {"charge": 0, "net_spin_μB": 1, "structure_in_HSE06": "One H lies between the sites, with 1 S at 2.34 Å, 6 O at 2.38 to 2.71 Å and 3 Si at 2.42 to 2.81 Å. One S lies 0.58 Å from a 2-fold site of O, with 2 Si at 2.08 to 2.09 Å and 1 H at 2.34 Å. Those two atoms are 2.34 Å apart.", "relaxation_is_a_rough_one_from_an_extended_curve_in": "HSE06 and r²SCAN", "relaxation_energy_eV": {"HSE06": 2.29, "DD-r²SCAN": 2.34, "HISS": 2.23, "r²SCAN": 2.14}, "phonon_energy_meV": {"HSE06": 49, "DD-r²SCAN": 51, "HISS": 50, "r²SCAN": 50}, "Huang_Rhys_factor": {"HSE06": 43.0, "DD-r²SCAN": 42.0, "HISS": 41.0, "r²SCAN": 39.0}}], "electron_capture": {"reaction": "S_O–H_i(+1) + e⁻ → S_O–H_i(0)", "centre": "attractive", "energy_released_eV": {"HSE06": 1.93, "DD-r²SCAN": 3.14, "HISS": 2.38, "r²SCAN": 1.73}, "barrier_rests_on_an_extended_curve_in": "HSE06, HISS and r²SCAN", "barrier_on_the_curves_eV": {"HSE06": 0.02, "DD-r²SCAN": "not found, as the level stops moving", "HISS": 0.01, "r²SCAN": 0.04}, "Marcus's_barrier_eV": {"HSE06": 0.15, "r²SCAN": 0.15}, "emitted_light_eV": {"DD-r²SCAN": 0.8, "HISS": 0.16}, "absorbed_light_that_frees_the_carrier_eV": {"HSE06": 6.32, "DD-r²SCAN": 7.86, "HISS": 7.28, "r²SCAN": 5.8}, "direct_multiphonon_cross_section_at_300_K_cm²": {"HSE06": 3.4e-14, "HISS": 8e-14, "r²SCAN": 2.6e-14}, "its_range_among_the_hybrids_in_decades": 0.4, "in_HSE06": {"coupling_eV_per_u½Å": 0.019, "coupling_taken_at": "S_O–H_i(0)", "Sommerfeld_factor_at_300_K": 25.0, "coefficient_at_300_K_cm³_per_s": 5.7e-07, "cross_section_cm²": {"150 K": 6.9e-14, "450 K": 2.2e-14}, "its_activation_energy_near_300_K_eV": -0.03}}, "hole_capture": {"reaction": "S_O–H_i(0) + h⁺ → S_O–H_i(+1)", "centre": "neutral", "energy_released_eV": {"HSE06": 5.89, "DD-r²SCAN": 7.44, "HISS": 6.59, "r²SCAN": 4.88}, "barrier_on_the_curves_eV": {"HSE06": "not found, as the level stops moving", "DD-r²SCAN": "not found, as the level stops moving", "HISS": "not found, as the level stops moving"}, "Marcus's_barrier_eV": {"HSE06": 0.49, "r²SCAN": 0.25}, "emitted_light_eV": {"HSE06": 1.5, "DD-r²SCAN": 2.72, "HISS": 1.7, "r²SCAN": 0.81}, "its_width_at_0_K_eV": {"HSE06": 0.95, "DD-r²SCAN": 1.03, "HISS": 0.96}, "absorbed_light_that_frees_the_carrier_eV": {"DD-r²SCAN": 9.78, "HISS": 8.82}, "direct_multiphonon_cross_section_at_300_K_cm²": {"r²SCAN": 2.1e-17}, "in_HSE06": {"coupling_eV_per_u½Å": 0.019, "coupling_taken_at": "S_O–H_i(0)", "Sommerfeld_factor_at_300_K": 1.0}}, "agreement_between_methods": {"the_level_lies": {"in the gap's upper half": "HSE06, DD-r²SCAN, HISS and r²SCAN"}, "the_electron's_capture_is": {"not inverted": "HSE06 and r²SCAN", "inverted": "DD-r²SCAN and HISS"}, "the_hole's_capture_is": {"inverted": "HSE06, DD-r²SCAN, HISS and r²SCAN"}, "range_of_λ_among_the_hybrids_as_percent_of_its_mean": 6}, "atoms_in_HSE06": {"orbital_that_takes_the_carrier": "By Löwdin's projections at x = 0.5 and one k-point, which can make like atoms differ, it has 55% on H1 (mostly s) and 31% on S1 (mostly p), and 0% on the half of the atoms that is furthest from the defect.", "bonds_and_near_distances_that_change_most_Å_from_+1_to_0": ["H1–S1 1.359 → 2.339", "Si2–S1 2.190 → 2.092", "Si1–S1 2.167 → 2.078", "Si2–O2 1.588 → 1.617", "Si1–O3 1.576 → 1.604", "O1–Si3 1.631 → 1.606"], "columns": "atom | place at x = 0, in Å from the defect's middle | move to x = 1, in Å | moments at x = 0 and 1, in μB | Bader charges likewise", "nearest_atoms": ["H1 | 0.47 -0.13 -0.47 | -0.65 -0.77 -0.99 | 0.00 0.58 | 0.18 -0.02", "S1 | -0.47 0.13 0.47 | -0.05 0.05 0.11 | 0.00 0.13 | -0.87 -1.41", "O1 | 2.09 -0.67 -1.31 | 0.10 -0.06 -0.04 | 0.00 0.03 | -1.66 -1.68", "Si1 | -0.34 -1.90 1.23 | -0.02 0.10 -0.04 | 0.00 0.02 | 3.26 3.25", "Si2 | -2.11 0.56 -0.92 | 0.08 -0.05 0.09 | 0.00 0.04 | 3.26 3.24", "Si3 | 3.12 0.42 -0.67 | 0.00 -0.02 0.00 | 0.00 0.00 | 3.35 3.35", "O2 | -2.96 1.59 -0.05 | -0.02 0.02 -0.07 | 0.00 0.00 | -1.67 -1.67", "O3 | -1.46 -2.13 2.31 | 0.03 -0.07 0.01 | 0.00 0.00 | -1.67 -1.68"]}, "curves_in_HSE06": {"columns": "x | Q in u½Å | the cell's energy in eV above its own minimum, of S_O–H_i(+1) | of S_O–H_i(0). Brackets mark a point that the curve leaves out, as one charge's electrons are changing their state there or before it, and a dash one that wasn't obtained.", "points": ["-0.79 | -1.94 | 1.360 | (2.863)", "-0.57 | -1.42 | 0.778 | (2.414)", "-0.36 | -0.89 | 0.419 | (2.139)", "-0.15 | -0.37 | 0.105 | (1.838)", "0.00 | 0.00 | 0.000 | (1.616)", "0.10 | 0.25 | 0.060 | (1.432)", "0.20 | 0.49 | 0.250 | 1.201", "0.30 | 0.74 | 0.566 | 0.949", "0.40 | 0.99 | 0.989 | 0.704", "0.50 | 1.23 | 1.485 | 0.484", "0.60 | 1.48 | 2.024 | 0.302", "0.70 | 1.72 | 2.574 | 0.164", "0.80 | 1.97 | 3.109 | 0.071", "0.90 | 2.22 | 3.608 | 0.017", "1.00 | 2.46 | 4.055 | 0.000", "1.21 | 2.99 | 4.772 | 0.075", "1.42 | 3.51 | (5.112) | 0.320", "1.64 | 4.03 | (5.004) | 0.812", "1.85 | 4.56 | (4.446) | 1.705"]}, "host_crystal": {"primitive_cell_Å": ["4.9192 0.0000 0.0000", "-2.4596 4.2602 0.0000", "0.0000 0.0000 5.4160"], "supercell_matrix": [[-2, 1, 0], [-2, -3, 0], [2, 1, 2]], "nearest_image_Å": 13, "means_over_directions_in_r²SCAN": {"optical_permittivity": 2.4, "static_permittivity": 4.5, "mean_longitudinal_optical_phonon_meV": 124}, "masses_of_one_band_and_valley_in_HSE06": {"electron": {"density_of_states": 0.49, "harmonic_mean": 0.49}, "hole": {"density_of_states": 4.2, "harmonic_mean": 3.0}}}, "notes_on_the_results": {"notes_with_values_in_HSE06_unless_they_name_another_method": ["At the other charge's structure S_O–H_i(+1) has a lower electronic state than the one whose values are given: by 0.21 eV in DD-r²SCAN (net spin 0 μB) and 0.17 eV in HISS (net spin 0 μB).", "This S_O–H_i(0) lies 0.04 eV above the lowest that was found at that charge. The level between the two charges' lowest states is at 5.85 eV from the valence band's edge.", "S_O–H_i(0) is never the lowest charge (a negative U), by at least 0.81 eV: +1 and -1 are equal at 5.03 eV from the valence band's edge.", "When the lowest S_O–H_i(0) was given a hole, it relaxed to a state 0.17 eV above the lowest S_O–H_i(+1).", "In HSE06, DD-r²SCAN and HISS the level stops moving along the line before it reaches the valence band. An excited state, which an extended curve may follow, or other motions could still take it there, so this doesn't show that holes are captured slowly.", "In HSE06, DD-r²SCAN, HISS and r²SCAN an atom moves by over 0.6 Å, so one straight vibration describes the change only roughly.", "In DD-r²SCAN the level stops moving along the line before it reaches the conduction band. An excited state, which an extended curve may follow, or other motions could still take it there, so this doesn't show that electrons are captured slowly.", "A level that involves a strongly relaxed state can depend on the cell. "]}, "run_times": ["HSE06 relaxation and search for lower electronic states in our DFT code, 4 runs (145 atoms): 22 to 30 s each on one H100.", "HSE06 in our DFT code: both charges' relaxations, the points of both curves, and the searches for lower electronic states (145 atoms): 216 s on one H100.", "HSE06 relaxation of the perfect supercell, and band edges in the primitive cell, in our DFT code (144 atoms): 15 s on one H200.", "HSE06 electron–phonon couplings with the band edges in our DFT code (145 atoms): 117 s on one H100.", "DD-r²SCAN in our DFT code: both charges' relaxations, the points of both curves, and the searches for lower electronic states (145 atoms): 221 s on one H100.", "DD-r²SCAN relaxation of the perfect supercell, and band edges in the primitive cell, in our DFT code (144 atoms): 14 s on one H200.", "HISS in our DFT code: both charges' relaxations, the points of both curves, and the searches for lower electronic states (145 atoms): 237 s on one H100.", "HISS relaxation of the perfect supercell, and band edges in the primitive cell, in our DFT code (144 atoms): 24 s on one H200.", "r²SCAN in our DFT code: both charges' relaxations, the points of both curves, and the searches for lower electronic states (145 atoms): 747 s on 32 vCPUs (AMD EPYC 9755).", "r²SCAN relaxation of the perfect supercell, and band edges in the primitive cell, in our DFT code (144 atoms): 10 s on 32 vCPUs (AMD EPYC)."]}